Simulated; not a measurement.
{"formula": "Tb2Al3Ge4", "space_group": "Cmce", "property": "Bader charges", "method": {"name": "r²SCAN, with Bader's analysis of the density", "program": "our DFT code", "known_error": "In our tests on ten compounds of lanthanides with 4f in the core, our DFT code's charge on the lanthanide was 0.03 to 0.08 e higher than VASP's, and no other element's differed by more."}, "notes": ["Sites are numbered by element in the order of the structure's list, and are given only where an element's atoms differ by 0.05 e or more.", "A Bader charge is not an oxidation state: in a salt it's usually smaller, and in an alloy it also counts how the atoms share the space.", "Our own script averages the atoms' charges, and gives any maximum of the density on a bond between two like atoms of a non-metal or metalloid to those atoms.", "Electrons between the atoms, as in an electride, count as an atom's unless the density has a maximum there.", "The remaining notes are on the crystal's structure and ground state.", "Tb is calculated as trivalent, with its 4f electrons held in the core, so their moment and levels are left out. Its PAW file is pslibrary's, regenerated with an added f projector that was set by agreement with VASP."], "values": {"mean_charges_e": {"Tb": 1.52, "Al": 1.48, "Ge": -1.87}, "charges_of_unlike_sites_e": {"Al1": 1.65, "Al2": 1.4, "Ge1": -1.76, "Ge2": -1.98}, "mean_basin_volumes_Å3": {"Tb": 17.5, "Al": 9.4, "Ge": 27.4}}, "structure": {"cell": {"a": 6.022, "b": 14.667, "c": 7.838}, "sites": [["Tb", "8f", 0, 0.1144, 0.419], ["Al", "4a", 0, 0, 0], ["Al", "8e", 0.25, 0.2845, 0.25], ["Ge", "8e", 0.25, 0.4552, 0.25], ["Ge", "8f", 0, 0.1866, 0.0545]], "relaxed_in": "r²SCAN", "starting_structure": "a calculated one from the Materials Project"}, "ground_state": {"method": "r²SCAN", "program": "our DFT code", "energy_above_hull_meV_per_atom": 55, "magnetic_order_without_4f_moments": "none"}, "run_times": {"this_property": ["Our DFT code, r²SCAN single point with Bader charges (18 atoms, 300 k-points): 31 s on 16 vCPUs (AMD EPYC)."]}}